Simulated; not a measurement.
{"formula": "Ra2EuUO6", "space_group": "P2_1/c", "property": "relaxed structure and formation energy", "method": {"name": "r²SCAN", "program": "dft", "known_error": "On compounds of Pa to Cm in our tests, with or without rVV10, it missed over 50 measured formation enthalpies by 0.07 to 0.08 eV per atom and 147 volumes by 2.2% on average."}, "notes": ["DFT took every step of the relaxation. No distortion of lower symmetry was looked for, except any that an order of spins or orbitals brings, so the crystal may be unstable against one.", "The values with spin–orbit coupling rest on a further run, with no atom moved and the spins started along c. All the others leave it out. With Pa to Cm we haven't tested the coupling's effect on the formation energy against measurement, and it can differ much between functionals and between programs.", "The hull is built from a list of measured and predicted phases of these elements, in the same method. Most of those were relaxed by a learned potential and then loosely by DFT, which in a few left the potential's cell as it was.", "In our tests the cohesive energies of Th to Cm missed by up to 1 eV per atom.", "A label such as O1 counts that element's sites, in the structure's order.", "The crystal's structure is within 0.1 Å of space group C2/m.", "Nearly all the compounds of Ra from which the hull is built are copies of like elements' compounds, so a missing competing phase is likelier than usual.", "r²SCAN can make the volume of a compound of divalent Eu 5% too small. It also binds trivalent Eu too weakly, by about 0.6 eV for each Eu atom beyond its usual error, in our test against measurement.", "A partly filled 5f shell has several states in r²SCAN, and a calculation can end in one that is up to 0.1 eV per atom above the lowest, with another gap and another ranking of the magnetic orders.", "The moments on uranium are the spins alone, without the orbital moment, which opposes the spin and is usually as large or larger. The real moments on uranium, and their order, may be quite different, or they may vanish.", "Radium and uranium have no stable isotopes, so this crystal is radioactive.", "r²SCAN can give a metal moments that are too large, or that the real one lacks, and can choose the wrong order."], "caution": "Some of these results are doubtful; see the notes after them.", "structure": {"cell": {"a": 6.332, "b": 6.268, "c": 10.877, "beta": 125.44}, "sites": [["Ra", "4e", 0.2546, 0.0039, 0.7506], ["Eu", "2a", 0, 0, 0], ["U", "2d", 0.5, 0, 0.5], ["O", "4e", 0.2033, 0.0047, 0.2635], ["O", "4e", 0.2909, 0.7338, 0.0315], ["O", "4e", 0.3026, 0.2563, 0.0339]], "relaxed_in": "r²SCAN", "before_relaxation": {"source": "a guess, made by putting other elements into another crystal's structure, with its cell estimated from like compounds, by learned potentials and a fit to DFT's volumes", "space_group": "P2_1/c", "cell": {"a": 6.277, "b": 6.302, "c": 10.844, "beta": 125.17}, "sites": [["Ra", "4e", 0.2572, 0.0204, 0.7503], ["Eu", "2a", 0, 0, 0], ["U", "2d", 0.5, 0, 0.5], ["O", "4e", 0.1859, 0.0158, 0.261], ["O", "4e", 0.2715, 0.712, 0.0388], ["O", "4e", 0.3299, 0.2321, 0.0417]]}}, "values": {"formation_energy_eV_per_atom": -3.334, "energy_above_hull_meV_per_atom": 0, "cohesive_energy_eV_per_atom": 6.1, "band_gap_eV": 0.0, "states_at_fermi_level_per_eV_per_atom": 1.08, "unenhanced_sommerfeld_coefficient_mJ_per_K2_per_mol_of_atoms": 2.55, "density_g_per_cm3": 8.86, "volume_Å3_per_atom": 17.59, "magnetic_order": "ferromagnetic", "kind_of_order_is_decided_in_this_method": false, "net_moment_μB_per_formula_unit": 7.0, "formation_energy_with_spin_orbit_eV_per_atom": -3.359, "band_gap_with_spin_orbit_eV": 0.0, "states_at_fermi_level_with_spin_orbit_per_eV_per_atom": 1.06, "dimensions_of_bonding": 3, "is_polar": false, "nearest_neighbours_Å": {"U–O": 2.13, "Eu–O": 2.36, "Ra–O": 2.81}, "neighbours": {"Ra": "12 O at 2.81 to 3.52 Å [distorted RaO₁₂ cuboctahedron]", "Eu": "6 O (4 at 2.36 and 2 at 2.37 Å) [EuO₆ octahedron]", "U": "6 O (4 at 2.13 and 2 at 2.14 Å) [UO₆ octahedron]", "O1": "1 U at 2.13 Å, 1 Eu at 2.37 Å and 3 Ra (1 at 2.81, 1 at 3.11 and 1 at 3.22 Å)", "O2": "1 U at 2.13 Å, 1 Eu at 2.36 Å and 4 Ra (2 at 2.93 to 2.95 and 2 at 3.34 to 3.38 Å)", "O3": "1 U at 2.14 Å, 1 Eu at 2.36 Å and 4 Ra (2 at 2.90 to 2.96 and 2 at 3.32 to 3.43 Å)"}, "shortest_distances_of_other_pairs_Å": {"Ra–U": 3.82, "Ra–Eu": 3.82}, "lowest_mixture_of_other_formulas": [{"formula": "Ra3UO6", "space_group": "P2_1/c", "share_of_atoms": 0.667, "formation_energy_eV_per_atom": -3.173, "structure_is_by_analogy": true}, {"formula": "Eu3UO6", "space_group": "R-3", "share_of_atoms": 0.333, "formation_energy_eV_per_atom": -3.474, "structure_is_by_analogy": true}], "energy_above_that_mixture_meV_per_atom": -60}, "notes_on_the_results": {"notes": ["One compound that might be among its lowest competing phases, Ra₁₇U₁₁O₄₂ (structure by analogy, space group P-1, with 70 atoms in its primitive cell), went uncalculated, so the energy above the hull may be too low.", "The states at the Fermi level are averaged over about 0.1 eV. Its bands overlap so little that this average may be what gives it most of them, so they and the Sommerfeld coefficient are only rough.", "Through its 12 O, Ra shares faces with 6 Ra, 4 Eu and 4 U, and corners with 12 Ra. Through its 6 O, Eu shares faces with 8 Ra, and corners with 6 U. Through its 6 O, U shares faces with 8 Ra, and corners with 6 Eu.", "The formation energy is relative to bcc Ra, distorted bcc Eu (antiferromagnetic in r²SCAN), α-U and O₂ molecules.", "Its Eu has a moment of about 6 μB, which marks it as trivalent, or nearly so. The real trivalent ion has no moment in its ground state, since its orbital moment, which is left out here, cancels its spin. r²SCAN also puts its one empty majority-spin 4f level at or just above the Fermi level, which closes any real gap or makes it far too narrow.", "The magnetic order is undecided, since the lowest states are too close to rank with confidence.", "Any gap is under 0.05 eV, as the valence and conduction bands touch or nearly do. r²SCAN puts europium's filled 4f states too high, which often closes a gap, and then makes its magnetic order unreliable. In that functional the crystal's electrons nearly fill whole bands, so the real one may well be a semiconductor. r²SCAN puts the filled 5f levels of uranium too high and the empty ones too low, which can close a gap, and then makes its magnetic order unreliable. Such salts are usually insulators, so the real crystal may well have a gap."]}, "run_times": {"relaxation_and_ground_state": ["r²SCAN single point (20 atoms, 36 k-points, spin-polarised): 4.3 min on 4 vCPUs (Intel Xeon).", "r²SCAN single point, 22 runs (spin-polarised, light settings): from 60 s (20 atoms, 96 k-points) to 1.8 h (40 atoms, 48 k-points) on 16 vCPUs, summing to 3.8 h.", "r²SCAN relaxation, 4 runs (spin-polarised): from 11 min (20 atoms, 120 k-points, 6 steps) to 34 min (40 atoms, 140 k-points, 2 steps) on 16 vCPUs (Intel Xeon), summing to 73 min.", "r²SCAN relaxation, 7 runs (spin-polarised): from 12 min (20 atoms, 240 k-points, 2 steps) to 2.8 h (20 atoms, 120 k-points, 19 steps) on 32 vCPUs (Intel Xeon), summing to 7.8 h.", "r²SCAN relaxation, with its SCF unconverged, 7 runs (spin-polarised): from 5.3 min to 13 min (both of those: 20 atoms, 240 k-points) on 16 vCPUs, summing to 60 min.", "r²SCAN single point with band energies, 3 runs (20 atoms, 240 k-points, spin-polarised): from 9.4 min (bands at 176 k-points) to 11 min (bands at 42 k-points) on 32 vCPUs (Intel Xeon), summing to 30 min.", "r²SCAN single point with band energies (20 atoms, 240 k-points, bands at 8 k-points, spin-polarised): 4.5 min on 16 vCPUs (AMD EPYC).", "r²SCAN single point with band energies, with its SCF unconverged (20 atoms, 240 k-points, bands at 8 k-points, spin-polarised): 4.4 min on 16 vCPUs (AMD EPYC).", "r²SCAN single point with density of states (20 atoms, 75 k-points, 600-point k-mesh for the density of states, spin-polarised): 5.2 min on 16 vCPUs (Intel Xeon).", "r²SCAN+SOC single point with density of states (20 atoms, 75 k-points, 600-point k-mesh for the density of states): 27 min on 16 vCPUs (Intel Xeon).", "Together these used 373 vCPU-hours."]}}